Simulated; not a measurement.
{"material": "ZrO2 with Ba on 3.12% of the cation sites and compensating vacancies on 1.56% of the O sites, as a (111) film at -2% biaxial strain", "series": ["Fluorite oxides with 1 Ba on cation sites and 1 anion vacancy, in a cell of 32 formula units, as a (111) film at -2% strain: the host changes", "ZrO2 with 1 X on cation sites and 1 anion vacancy, in a cell of 32 formula units, as a (111) film at -2% strain: the element X changes", "ZrO2 with 1 Ba on cation sites and 1 anion vacancy, in a cell of 32 formula units, as a (111) film: the strain changes", "ZrO2 with n Ba on cation sites and n anion vacancies, in a cell of 32 formula units, as a (111) film at -2% strain: the number n changes"], "method": "Plane-wave PAW DFT in our DFT code, with static nuclei, in a neutral periodic cell of 32 formula units, Zr31BaO63. Structures were searched with the learned potential PET-MAD, which also proposed the steps, and relaxed on r²SCAN+rVV10's forces at the k-point (¼, ¼, ¼). Values in r²SCAN, PBEsol and LDA are each relaxed again in that functional, on its own lattice, and HSE06's are single points on the r²SCAN+rVV10 structures. Energies, gaps and charges are taken on four k-points that include Γ, after a search for lower electronic states, which also tries spin in the main method, and in the others if the gap is narrow. A gap is between the last filled and the first empty level there, a defect's included. The smooth cutoff is centred at 570 eV, or 510 eV in HSE06. The film is a bulk cell with no surfaces, whose plane is held at this strain from the same composition's stress-free polar phase (positive is tensile). It can stretch and shear out of that plane. The polar phase's long axis is a, its polar and spacer layers alternate along b, and its polar axis is c. Space groups are those of the pure oxides. Each phase was tested for a plateau by relaxing its atoms further, towards 0.001 eV/Å, and then its cell if they moved, and any fall of over 0.5 meV per formula unit was kept. The cations are in one fixed quasi-random arrangement. Coordinations are Hoppe's effective ones, with their weighted bond lengths. PET-MAD tried each compensating vacancy or guest anion on each site in turn, separately in each stress-free phase. The search for the tetragonal phase leans against forms in which Hf and Zr lose their eighth bond, and of two searches for a sevenfold phase, one that keeps it whole is preferred to one that half collapses. Each rival phase is clamped to the same plane, in the lowest of the orientations that fit it best. The polar phase has the film's named orientation, and is listed again in its own lowest one, which is the fair match for its rivals. Lattices are in the first one's axes. The orientations that are tried follow the pure phase's shape and symmetry, so with dopants or vacancies an untried one can lie lower. The other methods keep the main one's orientations, which needn't be their lowest, as the functionals differ in how far they favour a denser one. A phase that wasn't found may last in an orientation that fits less well. Two cells' levels are lined up by the mean electrostatic potential at their O atoms. There is no vibrational, surface or interface energy.", "known_errors": ["The checks against measurements give mean differences, for r²SCAN+rVV10 unless another method is named. Our marks were set beforehand. A value's is in brackets, and changes between compositions or stresses have to be within 50% of their size, with 80% going the right way.", "The polar phase's lattice constants, against measured ones of HfO2 with Ce, Y or Zr and of ZrO2: 0.6% off on 16 values (mark 1%). This met our marks.", "The HSE06 gap, against a film of Hf0.5Zr0.5O2: 6% too high on 1 value (mark 10%). This met our marks.", "The tetragonal phase's energy over the monoclinic's at 0 K, against the heats of that change in hot HfO2 and ZrO2: 28% too high on 2 values (mark 30%); the change is 98% off. This missed our marks.", "Whether the dopants with which one lab found a high remanent polarisation (Y, La, Sr, Ba, Nd, Sm and Er) favour polar over monoclinic HfO2, at 6.25%, more than those with a low one (Al, Ga, In, Mg, Co and Ni): 42 of 42 pairs go the right way. This met our marks. The order within either group wasn't tested.", "Which way HfO2's phases move with more Y, Sr, Ba, Mg or Ce, against experiment: 5 of 6 go the right way. This met our marks. The wrong one is Mg's.", "Other dopants weren't checked, nor the effects of vacancies or strain.", "VASP's r²SCAN+rVV10 differs by 6% on 23 energies (of 36 meV per formula unit on average).", "In undoped crystals, on 33 energies (of 47 meV per formula unit on average), the differences from the RPA are 6% for r²SCAN+rVV10, 33% for r²SCAN, 13% for PBEsol, 35% for LDA and 50% for HSE06.", "A doped cell's stress-free phases are searched twice, the second time harder. So a lower form may remain.", "Another quasi-random arrangement of the dopants changed 84 energies between phases by 24% on average, and 28 meV per formula unit at most."], "doubts": ["Some of these results are doubtful; see the notes after them."], "phases": {"polar orthorhombic (Pca2₁)": {"search": "PET-MAD relaxed 17 starts, of which 17 kept this phase, and r²SCAN+rVV10 refined 1.", "lowest_sites_found": [{"what": "anion vacancy", "bonded_sites": ["Ba", "Zr", "Zr"], "nearest_dopant_A": 2.1}]}, "monoclinic (P2₁/c)": {"search": "PET-MAD relaxed 2 starts, of which 0 kept this phase, and r²SCAN+rVV10 refined 1.", "not_found": "In r²SCAN+rVV10 it relaxed to a structure nearer to the tetragonal phase. It ended 0.19 Å rms from the pure tetragonal phase, with 1 atom over 0.7 Å from its sites, and 10% of the way to the polar phase. That end lies at +8.7 meV per formula unit from the polar phase."}, "antipolar orthorhombic (Pbca)": {"search": "PET-MAD relaxed 19 starts, of which 19 kept this phase, and r²SCAN+rVV10 refined 2.", "lowest_sites_found": [{"what": "anion vacancy", "bonded_sites": ["Ba", "Zr", "Zr"], "nearest_dopant_A": 2.0}]}, "tetragonal (P4₂/nmc)": {"search": "PET-MAD relaxed 19 starts, of which 19 kept this phase, and r²SCAN+rVV10 refined 3.", "lowest_sites_found": [{"what": "anion vacancy", "bonded_sites": ["Ba", "Zr", "Zr", "Zr"], "nearest_dopant_A": 2.0}]}, "best-oriented polar": {"search": "PET-MAD relaxed 21 starts, of which 21 kept this phase, and r²SCAN+rVV10 refined 2."}, "non-polar orthorhombic (Pbcn)": {"not_found": "It wasn't found without stress, so it wasn't tried as a film."}}, "notes_on_the_results": {"doubts": ["The cell that is listed as tetragonal is so only on average. It has distorted with the cell's own period, and only 59% of the Hf and Zr that could have eight bonds keep them. An undistorted tetragonal phase would lie higher."]}, "run_times": ["one phase's search with PET-MAD, and its r²SCAN+rVV10 relaxations in our DFT code, 5 runs (95 atoms): 400 to 1,063 s each on 4 vCPUs (AMD EPYC).", "one phase's search with PET-MAD, and its r²SCAN+rVV10 relaxations in our DFT code, 5 runs (95 atoms): 561 to 2,059 s each on 8 vCPUs (AMD EPYC).", "tighter r²SCAN+rVV10 relaxations of the phases in our DFT code, 5 runs (95 atoms): 93 to 177 s each on 8 vCPUs (Intel Xeon).", "one phase's r²SCAN+rVV10 relaxations in our DFT code as a clamped film, with starts and steps from PET-MAD, 5 runs (95 atoms): 206 to 543 s each on 8 vCPUs (Intel Xeon).", "r²SCAN+rVV10 single points in our DFT code, with a search for lower electronic states and Bader charges (95 atoms): 1,490 s on 8 vCPUs (Intel Xeon).", "the phases, bands and saddle relaxed again in r²SCAN, in our DFT code, with steps from PET-MAD (95 atoms): 655 s on 8 vCPUs (AMD EPYC).", "tighter r²SCAN relaxations of the phases in our DFT code (95 atoms): 198 s on 8 vCPUs (Intel Xeon).", "r²SCAN single points in our DFT code, with a search for lower electronic states (95 atoms): 590 s on 8 vCPUs (Intel Xeon).", "the phases, bands and saddle relaxed again in PBEsol, in our DFT code, with steps from PET-MAD (95 atoms): 1,006 s on 8 vCPUs (Intel Xeon).", "tighter PBEsol relaxations of the phases in our DFT code (95 atoms): 318 s on 8 vCPUs (Intel Xeon).", "PBEsol single points in our DFT code, with a search for lower electronic states (95 atoms): 131 s on 8 vCPUs (Intel Xeon).", "the phases, bands and saddle relaxed again in LDA, in our DFT code, with steps from PET-MAD (95 atoms): 1,593 s on 8 vCPUs (Intel Xeon).", "tighter LDA relaxations of the phases in our DFT code (95 atoms): 91 s on 8 vCPUs (AMD EPYC).", "LDA single points in our DFT code, with a search for lower electronic states (95 atoms): 80 s on 8 vCPUs (AMD EPYC).", "HSE06 single points in our DFT code, with a search for lower electronic states (95 atoms): 1,531 s on 16 vCPUs (AMD EPYC).", "HSE06 single points in our DFT code, with a search for lower electronic states (95 atoms): 12 s on one H100."]}